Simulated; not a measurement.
{"formula": "Mg2Au4InSn", "space_group": "R-3m", "property": "Bader charges", "method": {"name": "r²SCAN, with Bader's analysis of the density", "program": "our DFT code", "known_error": "In our tests on over 100 crystals, our DFT code's and VASP's mean charges of an element differed by 0.01 e in the median, and by about 0.3 e at most, in perchlorates, where our DFT code's match a calculation with all the electrons."}, "notes": ["A Bader charge is not an oxidation state: in a salt it's usually smaller, and in an alloy it also counts how the atoms share the space.", "Our own script averages the atoms' charges, and gives any maximum of the density on a bond between two like atoms of a non-metal or metalloid to those atoms.", "Electrons between the atoms, as in an electride, count as an atom's unless the density has a maximum there.", "The values leave out spin–orbit coupling."], "structure": {"cell": {"a": 4.748, "c": 23.402}, "sites": [["Mg", "6c", 0, 0, 0.2501], ["Au", "6c", 0, 0, 0.1229], ["Au", "6c", 0, 0, 0.3724], ["In", "3a", 0, 0, 0], ["Sn", "3b", 0, 0, 0.5]], "relaxed_in": "r²SCAN", "starting_structure": "a calculated one from the Alexandria database"}, "values": {"mean_charges_e": {"Mg": 1.65, "Au": -1.11, "In": 0.67, "Sn": 0.48}, "mean_basin_volumes_Å3": {"Mg": 6.0, "Au": 25.8, "In": 17.1, "Sn": 19.9}}, "ground_state": {"method": "r²SCAN", "program": "our DFT code", "energy_above_hull_meV_per_atom": 86, "magnetic_order": "none"}, "run_times": {"this_property": ["Our DFT code, r²SCAN single point with Bader charges (8 atoms, 784 k-points): 22 s on 4 vCPUs (AMD EPYC)."]}}